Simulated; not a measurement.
{"material": "amorphous B₀.₉P₀.₁O₁.₆ on 4H-SiC", "family": "amorphous insulators on GaN and silicon carbide", "design": {"channel": "4H-SiC", "host": "B", "guest": "P", "share": 0.1, "nitrogen": 0}, "what": "one periodic stack of amorphous B₀.₉P₀.₁O₁.₆ and 4H-SiC(0001), with two interfaces", "formula": "B41C120H24O86P5Si120", "method": "Quenched from the melt with the learned potential PET-MAD, and partly relaxed in r²SCAN with the channel's inner planes held. The barriers use this stack's line-up, HSE06 edges for the channel, and dielectric-dependent PBE0 edges for the vibrating glass. The channel is two mirrored halves, whose backs are capped with hydrogen and face each other across a gap.", "check_against_measurements": {"summary": "Barriers for holes were compared with 18 photoemission values from three groups, mostly of simple oxides on GaN. A change of insulator within one group's values was 0.63 eV off, against 1.03 eV for predicting no change, but among the metal oxides alone it was hardly better than predicting no change. Barriers for electrons failed the same check (1.6 eV off, no better than no change), and oxynitrides, the interface's own dipole and the other properties are unchecked.", "properties": {"barrier for holes": {"bar": "missed, with an error in a change of 0.63 eV, where 0.5 was allowed and predicting no change gives 1.03", "least_change_taken_as_resolved": "0.65 eV"}}, "failed": {"barrier for electrons": "an error in a change of 1.63 eV, against a bar of 0.50 and 1.60 for predicting no change"}}, "known_limit": "Against 12 measured cases on GaN and SiC, ten of this method's conduction edges were within about 0.8 eV, as often high as low. MgO's was about 3 eV too low, and that of an oxide of Al and Ti 1.5 eV too high. So a change in the barrier for electrons between insulators was no better than predicting none.", "caveats": ["By our own rule, a cell is partly crystallised if its cations' strongest Bragg peak is over half a perfect crystal's. Glassy ones have 0.15 to 0.4 of it, and some lie between.", "The hybrid's gaps of these glasses can miss those of real films by about 2 eV either way. Silica's is 9.9 eV against a measured 8.9 (Afanas'ev and Stesmans, 2000), and MgO's barriers on GaN are 2.3 eV for holes and 0.1 for electrons, against a measured 1.2 and 2.8 (Supardan and colleagues, 2019)."], "quench_ps": 13.8, "partly_crystallised": false, "strongest_bragg_peak_of_the_cations": 0.2, "barriers_ev": {"electrons": 4.198, "holes": 3.182}, "r2scan_gap_at_one_k_point_ev": 2.842, "largest_force_left_ev_angstrom": 0.226, "structure_from_learned_potential": {"lattice_angstrom": [[9.228, 5.328, 0.0], [-9.228, 5.328, 0.0], [0.0, 0.0, 47.37]], "sites_fractional": [["Si", 0.9992, 0.4993, 0.5789], ["Si", 0.1704, 0.8367, 0.5763], ["Si", 0.9977, 0.997, 0.5762], ["Si", 0.1617, 0.3256, 0.5793], ["Si", 0.3321, 0.6647, 0.5764], ["Si", 0.3387, 0.1727, 0.5773], ["Si", 0.4962, 0.5104, 0.5795], ["Si", 0.67, 0.8426, 0.5788], ["Si", 0.4915, 0.9962, 0.5786], ["Si", 0.6602, 0.3334, 0.5789], ["Si", 0.8373, 0.6682, 0.5799], ["Si", 0.8292, 0.1628, 0.5786], ["C", 0.1655, 0.6663, 0.5649], ["C", 0.334, 0.0044, 0.5639], ["C", 0.1673, 0.1645, 0.5652], ["C", 0.3272, 0.4957, 0.5648], ["C", 0.4998, 0.8344, 0.565], ["C", 0.5003, 0.3428, 0.5651], ["C", 0.6693, 0.6721, 0.5673], ["C", 0.8338, 0.0021, 0.5638], ["C", 0.6618, 0.1653, 0.5666], ["C", 0.8309, 0.4983, 0.5664], ["C", 0.0006, 0.8312, 0.5647], ["C", 0.9973, 0.3308, 0.5663], ["Si", 0.1661, 0.6662, 0.5251], ["Si", 0.3337, 0.001, 0.5247], ["Si", 0.167, 0.1665, 0.5252], ["Si", 0.332, 0.4984, 0.5252], ["Si", 0.5004, 0.834, 0.5252], ["Si", 0.5002, 0.3358, 0.5254], ["Si", 0.6673, 0.6676, 0.5262], ["Si", 0.833, 0.0003, 0.5247], ["Si", 0.6656, 0.1662, 0.5259], ["Si", 0.8326, 0.4996, 0.5259], ["Si", 0.9997, 0.8325, 0.525], ["Si", 0.9996, 0.3328, 0.5258], ["C", 0.1667, 0.5, 0.5122], ["C", 0.3333, 0.8333, 0.5122], ["C", 0.1667, 1.0, 0.5122], ["C", 0.3333, 0.3333, 0.5122], ["C", 0.5, 0.6667, 0.5122], ["C", 0.5, 0.1667, 0.5122], ["C", 0.6667, 0.5, 0.5122], ["C", 0.8333, 0.8333, 0.5122], ["C", 0.6667, 1.0, 0.5122], ["C", 0.8333, 0.3333, 0.5122], ["C", 0.0, 0.6667, 0.5122], ["C", 0.0, 0.1667, 0.5122], ["Si", 0.1667, 0.5, 0.4722], ["Si", 0.3333, 0.8333, 0.4722], ["Si", 0.1667, 1.0, 0.4722], ["Si", 0.3333, 0.3333, 0.4722], ["Si", 0.5, 0.6667, 0.4722], ["Si", 0.5, 0.1667, 0.4722], ["Si", 0.6667, 0.5, 0.4722], ["Si", 0.8333, 0.8333, 0.4722], ["Si", 0.6667, 1.0, 0.4722], ["Si", 0.8333, 0.3333, 0.4722], ["Si", 0.0, 0.6667, 0.4722], ["Si", 0.0, 0.1667, 0.4722], ["C", 0.1667, 0.6667, 0.4589], ["C", 0.3333, 0.0, 0.4589], ["C", 0.1667, 0.1667, 0.4589], ["C", 0.3333, 0.5, 0.4589], ["C", 0.5, 0.8333, 0.4589], ["C", 0.5, 0.3333, 0.4589], ["C", 0.6667, 0.6667, 0.4589], ["C", 0.8333, 0.0, 0.4589], ["C", 0.6667, 0.1667, 0.4589], ["C", 0.8333, 0.5, 0.4589], ["C", 0.0, 0.8333, 0.4589], ["C", 0.0, 0.3333, 0.4589], ["Si", 0.1667, 0.6667, 0.419], ["Si", 0.3333, 0.0, 0.419], ["Si", 0.1667, 0.1667, 0.419], ["Si", 0.3333, 0.5, 0.419], ["Si", 0.5, 0.8333, 0.419], ["Si", 0.5, 0.3333, 0.419], ["Si", 0.6667, 0.6667, 0.419], ["Si", 0.8333, 0.0, 0.419], ["Si", 0.6667, 0.1667, 0.419], ["Si", 0.8333, 0.5, 0.419], ["Si", 0.0, 0.8333, 0.419], ["Si", 0.0, 0.3333, 0.419], ["C", 1.0, 0.5, 0.4059], ["C", 0.1667, 0.8333, 0.4059], ["C", 0.0, 0.0, 0.4059], ["C", 0.1667, 0.3333, 0.4059], ["C", 0.3333, 0.6667, 0.4059], ["C", 0.3333, 0.1667, 0.4059], ["C", 0.5, 0.5, 0.4059], ["C", 0.6667, 0.8333, 0.4059], ["C", 0.5, 1.0, 0.4059], ["C", 0.6667, 0.3333, 0.4059], ["C", 0.8333, 0.6667, 0.4059], ["C", 0.8333, 0.1667, 0.4059], ["Si", 1.0, 0.5, 0.3659], ["Si", 0.1667, 0.8333, 0.3659], ["Si", 0.0, 0.0, 0.3659], ["Si", 0.1667, 0.3333, 0.3659], ["Si", 0.3333, 0.6667, 0.3659], ["Si", 0.3333, 0.1667, 0.3659], ["Si", 0.5, 0.5, 0.3659], ["Si", 0.6667, 0.8333, 0.3659], ["Si", 0.5, 1.0, 0.3659], ["Si", 0.6667, 0.3333, 0.3659], ["Si", 0.8333, 0.6667, 0.3659], ["Si", 0.8333, 0.1667, 0.3659], ["C", 0.1667, 0.6667, 0.3526], ["C", 0.3333, 0.0, 0.3526], ["C", 0.1667, 0.1667, 0.3526], ["C", 0.3333, 0.5, 0.3526], ["C", 0.5, 0.8333, 0.3526], ["C", 0.5, 0.3333, 0.3526], ["C", 0.6667, 0.6667, 0.3526], ["C", 0.8333, 0.0, 0.3526], ["C", 0.6667, 0.1667, 0.3526], ["C", 0.8333, 0.5, 0.3526], ["C", 0.0, 0.8333, 0.3526], ["C", 0.0, 0.3333, 0.3526], ["H", 0.1667, 0.6667, 0.33], ["H", 0.3333, 0.0, 0.33], ["H", 0.1667, 0.1667, 0.33], ["H", 0.3333, 0.5, 0.33], ["H", 0.5, 0.8333, 0.33], ["H", 0.5, 0.3333, 0.33], ["H", 0.6667, 0.6667, 0.33], ["H", 0.8333, 0.0, 0.33], ["H", 0.6667, 0.1667, 0.33], ["H", 0.8333, 0.5, 0.33], ["H", 0.0, 0.8333, 0.33], ["H", 0.0, 0.3333, 0.33], ["Si", 0.001, 0.4987, 0.0001], ["Si", 0.1608, 0.8314, 0.9998], ["Si", 0.9928, 0.9987, 0.0009], ["Si", 0.1685, 0.3306, 0.0], ["Si", 0.3324, 0.6679, 0.9982], ["Si", 0.3283, 0.1689, 0.9998], ["Si", 0.5043, 0.4995, 0.0002], ["Si", 0.6707, 0.8369, 0.0007], ["Si", 0.5023, 0.004, 0.9983], ["Si", 0.6638, 0.3376, 0.0003], ["Si", 0.8394, 0.6701, 0.0], ["Si", 0.8333, 0.1687, 0.0009], ["C", 0.1669, 0.6675, 0.0128], ["C", 0.3319, 0.0005, 0.0111], ["C", 0.1621, 0.1635, 0.0138], ["C", 0.3357, 0.5016, 0.0119], ["C", 0.5005, 0.835, 0.0117], ["C", 0.4967, 0.3317, 0.0142], ["C", 0.6699, 0.668, 0.0127], ["C", 0.8316, 0.0028, 0.0148], ["C", 0.6663, 0.1706, 0.0127], ["C", 0.8345, 0.5011, 0.013], ["C", 0.9996, 0.8358, 0.0141], ["C", 0.003, 0.334, 0.0131], ["Si", 0.1669, 0.6668, 0.0529], ["Si", 0.3331, 0.0002, 0.0523], ["Si", 0.1657, 0.1659, 0.0534], ["Si", 0.3338, 0.5006, 0.0526], ["Si", 0.4998, 0.8337, 0.0525], ["Si", 0.4992, 0.3328, 0.0535], ["Si", 0.6674, 0.6668, 0.053], ["Si", 0.8331, 0.0006, 0.0538], ["Si", 0.6662, 0.1672, 0.0529], ["Si", 0.8336, 0.5003, 0.0531], ["Si", 0.9999, 0.8338, 0.0535], ["Si", 0.0008, 0.3335, 0.0531], ["C", 0.1667, 0.5, 0.0663], ["C", 0.3333, 0.8333, 0.0663], ["C", 0.1667, 1.0, 0.0663], ["C", 0.3333, 0.3333, 0.0663], ["C", 0.5, 0.6667, 0.0663], ["C", 0.5, 0.1667, 0.0663], ["C", 0.6667, 0.5, 0.0663], ["C", 0.8333, 0.8333, 0.0663], ["C", 0.6667, 1.0, 0.0663], ["C", 0.8333, 0.3333, 0.0663], ["C", 0.0, 0.6667, 0.0663], ["C", 0.0, 0.1667, 0.0663], ["Si", 0.1667, 0.5, 0.1063], ["Si", 0.3333, 0.8333, 0.1063], ["Si", 0.1667, 1.0, 0.1063], ["Si", 0.3333, 0.3333, 0.1063], ["Si", 0.5, 0.6667, 0.1063], ["Si", 0.5, 0.1667, 0.1063], ["Si", 0.6667, 0.5, 0.1063], ["Si", 0.8333, 0.8333, 0.1063], ["Si", 0.6667, 1.0, 0.1063], ["Si", 0.8333, 0.3333, 0.1063], ["Si", 0.0, 0.6667, 0.1063], ["Si", 0.0, 0.1667, 0.1063], ["C", 0.1667, 0.6667, 0.1196], ["C", 0.3333, 0.0, 0.1196], ["C", 0.1667, 0.1667, 0.1196], ["C", 0.3333, 0.5, 0.1196], ["C", 0.5, 0.8333, 0.1196], ["C", 0.5, 0.3333, 0.1196], ["C", 0.6667, 0.6667, 0.1196], ["C", 0.8333, 0.0, 0.1196], ["C", 0.6667, 0.1667, 0.1196], ["C", 0.8333, 0.5, 0.1196], ["C", 0.0, 0.8333, 0.1196], ["C", 0.0, 0.3333, 0.1196], ["Si", 0.1667, 0.6667, 0.1595], ["Si", 0.3333, 0.0, 0.1595], ["Si", 0.1667, 0.1667, 0.1595], ["Si", 0.3333, 0.5, 0.1595], ["Si", 0.5, 0.8333, 0.1595], ["Si", 0.5, 0.3333, 0.1595], ["Si", 0.6667, 0.6667, 0.1595], ["Si", 0.8333, 0.0, 0.1595], ["Si", 0.6667, 0.1667, 0.1595], ["Si", 0.8333, 0.5, 0.1595], ["Si", 0.0, 0.8333, 0.1595], ["Si", 0.0, 0.3333, 0.1595], ["C", 1.0, 0.5, 0.1726], ["C", 0.1667, 0.8333, 0.1726], ["C", 0.0, 0.0, 0.1726], ["C", 0.1667, 0.3333, 0.1726], ["C", 0.3333, 0.6667, 0.1726], ["C", 0.3333, 0.1667, 0.1726], ["C", 0.5, 0.5, 0.1726], ["C", 0.6667, 0.8333, 0.1726], ["C", 0.5, 1.0, 0.1726], ["C", 0.6667, 0.3333, 0.1726], ["C", 0.8333, 0.6667, 0.1726], ["C", 0.8333, 0.1667, 0.1726], ["Si", 1.0, 0.5, 0.2126], ["Si", 0.1667, 0.8333, 0.2126], ["Si", 0.0, 0.0, 0.2126], ["Si", 0.1667, 0.3333, 0.2126], ["Si", 0.3333, 0.6667, 0.2126], ["Si", 0.3333, 0.1667, 0.2126], ["Si", 0.5, 0.5, 0.2126], ["Si", 0.6667, 0.8333, 0.2126], ["Si", 0.5, 1.0, 0.2126], ["Si", 0.6667, 0.3333, 0.2126], ["Si", 0.8333, 0.6667, 0.2126], ["Si", 0.8333, 0.1667, 0.2126], ["C", 0.1667, 0.6667, 0.2259], ["C", 0.3333, 0.0, 0.2259], ["C", 0.1667, 0.1667, 0.2259], ["C", 0.3333, 0.5, 0.2259], ["C", 0.5, 0.8333, 0.2259], ["C", 0.5, 0.3333, 0.2259], ["C", 0.6667, 0.6667, 0.2259], ["C", 0.8333, 0.0, 0.2259], ["C", 0.6667, 0.1667, 0.2259], ["C", 0.8333, 0.5, 0.2259], ["C", 0.0, 0.8333, 0.2259], ["C", 0.0, 0.3333, 0.2259], ["H", 0.1667, 0.6667, 0.2485], ["H", 0.3333, 0.0, 0.2485], ["H", 0.1667, 0.1667, 0.2485], ["H", 0.3333, 0.5, 0.2485], ["H", 0.5, 0.8333, 0.2485], ["H", 0.5, 0.3333, 0.2485], ["H", 0.6667, 0.6667, 0.2485], ["H", 0.8333, 0.0, 0.2485], ["H", 0.6667, 0.1667, 0.2485], ["H", 0.8333, 0.5, 0.2485], ["H", 0.0, 0.8333, 0.2485], ["H", 0.0, 0.3333, 0.2485], ["O", 0.5439, 0.9822, 0.8496], ["O", 0.1805, 0.3171, 0.9656], ["O", 0.8907, 0.2296, 0.7386], ["O", 0.2941, 0.3049, 0.9239], ["O", 0.0753, 0.6061, 0.7228], ["O", 0.121, 0.1082, 0.6478], ["O", 0.1504, 0.9825, 0.8378], ["B", 0.9309, 0.5733, 0.7237], ["B", 0.1843, 0.8009, 0.7714], ["O", 0.4277, 0.3925, 0.6942], ["B", 0.5733, 0.4065, 0.9519], ["O", 0.8287, 0.9165, 0.9238], ["B", 0.0329, 0.448, 0.9408], ["O", 0.3686, 0.6483, 0.814], ["O", 0.2735, 0.6403, 0.6946], ["O", 0.8149, 0.1363, 0.613], ["B", 0.0273, 0.9145, 0.8533], ["O", 0.298, 0.1341, 0.7398], ["O", 0.4734, 0.8327, 0.78], ["B", 0.767, 0.8476, 0.7634], ["B", 0.2924, 0.5178, 0.827], ["B", 0.9689, 0.7941, 0.7489], ["B", 0.048, 0.5586, 0.6391], ["B", 0.6866, 0.3809, 0.7145], ["O", 0.6817, 0.8756, 0.6132], ["O", 0.8332, 0.1656, 0.9668], ["O", 0.1527, 0.42, 0.8194], ["P", 0.2374, 0.9757, 0.7293], ["O", 0.2807, 0.2335, 0.844], ["O", 0.1184, 0.2046, 0.737], ["O", 0.4825, 0.5402, 0.6139], ["O", 0.9924, 0.637, 0.651], ["O", 0.9872, 0.8524, 0.6499], ["O", 0.1925, 0.848, 0.6107], ["B", 0.6321, 0.1594, 0.6876], ["B", 0.3545, 0.7341, 0.7942], ["B", 0.8147, 0.2145, 0.9412], ["B", 0.4786, 0.4082, 0.7213], ["B", 0.999, 0.7496, 0.9512], ["O", 0.5471, 0.3799, 0.9241], ["O", 0.0524, 0.7826, 0.772], ["O", 0.0771, 0.898, 0.7253], ["P", 0.8042, 0.345, 0.8117], ["O", 0.7401, 0.4256, 0.8001], ["O", 0.7176, 0.8828, 0.8771], ["B", 0.673, 0.0742, 0.8374], ["B", 0.0267, 0.9783, 0.6363], ["O", 0.4326, 0.3746, 0.8817], ["B", 0.3797, 0.9778, 0.677], ["O", 0.8666, 0.6832, 0.9653], ["O", 0.0077, 0.7554, 0.9226], ["O", 0.1507, 0.2962, 0.6133], ["O", 0.9081, 0.9205, 0.8451], ["B", 0.366, 0.8919, 0.904], ["B", 0.4117, 0.6065, 0.6267], ["B", 0.187, 0.2463, 0.6372], ["O", 0.975, 0.1589, 0.6935], ["O", 0.4445, 0.0257, 0.9164], ["O", 0.5212, 0.4858, 0.966], ["O", 0.7173, 0.9458, 0.7045], ["P", 0.0158, 0.253, 0.7226], ["O", 0.3166, 0.1902, 0.9654], ["O", 0.9638, 0.9845, 0.9662], ["O", 0.6289, 0.3224, 0.6133], ["B", 0.8047, 0.9496, 0.8538], ["O", 0.1487, 0.5364, 0.6521], ["B", 0.9454, 0.77, 0.8987], ["O", 0.4546, 0.9768, 0.6132], ["O", 0.796, 0.7092, 0.8961], ["O", 0.6006, 0.243, 0.7038], ["B", 0.5979, 0.8359, 0.7731], ["O", 0.6868, 0.192, 0.8229], ["B", 0.9449, 0.7203, 0.6379], ["O", 0.2958, 0.9079, 0.6543], ["B", 0.5464, 0.0612, 0.9369], ["B", 0.7668, 0.0066, 0.6268], ["B", 0.2768, 0.6025, 0.6672], ["O", 0.5241, 0.0394, 0.6745], ["O", 0.8092, 0.0067, 0.6543], ["O", 0.5663, 0.6987, 0.9143], ["O", 0.9993, 0.4917, 0.966], ["O", 0.9762, 0.9789, 0.6098], ["O", 0.6855, 0.1457, 0.9278], ["B", 0.8299, 0.918, 0.9529], ["B", 0.2603, 0.243, 0.7397], ["O", 0.3625, 0.4844, 0.8471], ["P", 0.7116, 0.7912, 0.9034], ["O", 0.3326, 0.8881, 0.8761], ["O", 0.1591, 0.5344, 0.9276], ["O", 0.2949, 0.3461, 0.6534], ["O", 0.9249, 0.3269, 0.7943], ["B", 0.151, 0.5516, 0.7101], ["O", 0.8949, 0.8651, 0.7578], ["O", 0.3664, 0.1916, 0.612], ["O", 0.5078, 0.0129, 0.9642], ["O", 0.6152, 0.4422, 0.7272], ["O", 0.8577, 0.6732, 0.6141], ["O", 0.2869, 0.9008, 0.751], ["O", 0.8313, 0.4456, 0.7111], ["O", 0.8876, 0.6593, 0.7349], ["O", 0.7698, 0.1874, 0.6812], ["B", 0.4972, 0.2738, 0.6263], ["O", 0.3432, 0.6618, 0.6106], ["O", 0.9307, 0.4189, 0.8361], ["O", 0.7376, 0.9482, 0.7775], ["O", 0.3152, 0.9895, 0.7012], ["O", 0.3288, 0.6717, 0.9641], ["O", 0.4027, 0.0974, 0.8466], ["O", 0.4041, 0.6249, 0.6551], ["B", 0.3201, 0.9126, 0.6261], ["O", 0.0342, 0.8456, 0.8773], ["B", 0.264, 0.2708, 0.9516], ["B", 0.4059, 0.3459, 0.6675], ["B", 0.4241, 0.3549, 0.9098], ["P", 0.8071, 0.0621, 0.6852], ["O", 0.1299, 0.8135, 0.9655], ["B", 0.2791, 0.1045, 0.8436], ["B", 0.0176, 0.394, 0.8171], ["O", 0.9296, 0.3257, 0.9279], ["O", 0.7869, 0.0501, 0.8395], ["O", 0.3737, 0.3791, 0.7416], ["O", 0.0016, 0.4976, 0.6129], ["O", 0.3329, 0.7715, 0.9188], ["O", 0.6998, 0.8516, 0.9666], ["O", 0.6218, 0.7336, 0.7596], ["B", 0.4247, 0.9911, 0.8573], ["B", 0.2751, 0.6611, 0.9371], ["O", 0.4958, 0.3062, 0.654], ["B", 0.3562, 0.3629, 0.8578], ["O", 0.651, 0.3524, 0.9658], ["O", 0.1229, 0.4094, 0.7115], ["O", 0.2254, 0.7292, 0.7897]]}, "structure_after_r2scan": {"lattice_angstrom": [[9.228, 5.328, 0.0], [-9.228, 5.328, 0.0], [0.0, 0.0, 47.37]], "sites_fractional": [["Si", 0.9998, 0.4983, 0.5792], ["Si", 0.1705, 0.8356, 0.5765], ["Si", 0.998, 0.9963, 0.5767], ["Si", 0.1644, 0.3254, 0.5802], ["Si", 0.332, 0.6638, 0.5766], ["Si", 0.3389, 0.1709, 0.5775], ["Si", 0.4963, 0.5092, 0.5797], ["Si", 0.6693, 0.8403, 0.5786], ["Si", 0.4918, 0.9944, 0.5785], ["Si", 0.6611, 0.3318, 0.5786], ["Si", 0.8375, 0.6674, 0.58], ["Si", 0.8292, 0.1612, 0.5789], ["C", 0.1655, 0.6654, 0.565], ["C", 0.3341, 0.0031, 0.5639], ["C", 0.1677, 0.1639, 0.5655], ["C", 0.3274, 0.495, 0.5649], ["C", 0.4995, 0.8328, 0.5649], ["C", 0.5005, 0.3416, 0.5652], ["C", 0.6694, 0.6704, 0.5673], ["C", 0.8341, 0.0008, 0.5639], ["C", 0.6626, 0.1639, 0.5665], ["C", 0.8317, 0.4977, 0.5664], ["C", 0.001, 0.831, 0.5649], ["C", 0.9985, 0.3297, 0.567], ["Si", 0.1661, 0.666, 0.5252], ["Si", 0.3336, 0.0009, 0.5247], ["Si", 0.1672, 0.1665, 0.5254], ["Si", 0.3318, 0.4981, 0.5254], ["Si", 0.5003, 0.8336, 0.5252], ["Si", 0.5001, 0.3357, 0.5255], ["Si", 0.6673, 0.6672, 0.5262], ["Si", 0.8332, 0.0001, 0.5249], ["Si", 0.6657, 0.1658, 0.5259], ["Si", 0.8328, 0.4995, 0.526], ["Si", 1.0, 0.8325, 0.5252], ["Si", 0.9999, 0.3324, 0.5261], ["C", 0.1667, 0.5, 0.5122], ["C", 0.3333, 0.8333, 0.5122], ["C", 0.1667, 1.0, 0.5122], ["C", 0.3333, 0.3333, 0.5122], ["C", 0.5, 0.6667, 0.5122], ["C", 0.5, 0.1667, 0.5122], ["C", 0.6667, 0.5, 0.5122], ["C", 0.8333, 0.8333, 0.5122], ["C", 0.6667, 1.0, 0.5122], ["C", 0.8333, 0.3333, 0.5122], ["C", 0.0, 0.6667, 0.5122], ["C", 0.0, 0.1667, 0.5122], ["Si", 0.1667, 0.5, 0.4722], ["Si", 0.3333, 0.8333, 0.4722], ["Si", 0.1667, 1.0, 0.4722], ["Si", 0.3333, 0.3333, 0.4722], ["Si", 0.5, 0.6667, 0.4722], ["Si", 0.5, 0.1667, 0.4722], ["Si", 0.6667, 0.5, 0.4722], ["Si", 0.8333, 0.8333, 0.4722], ["Si", 0.6667, 1.0, 0.4722], ["Si", 0.8333, 0.3333, 0.4722], ["Si", 0.0, 0.6667, 0.4722], ["Si", 0.0, 0.1667, 0.4722], ["C", 0.1667, 0.6667, 0.4589], ["C", 0.3333, 0.0, 0.4589], ["C", 0.1667, 0.1667, 0.4589], ["C", 0.3333, 0.5, 0.4589], ["C", 0.5, 0.8333, 0.4589], ["C", 0.5, 0.3333, 0.4589], ["C", 0.6667, 0.6667, 0.4589], ["C", 0.8333, 0.0, 0.4589], ["C", 0.6667, 0.1667, 0.4589], ["C", 0.8333, 0.5, 0.4589], ["C", 0.0, 0.8333, 0.4589], ["C", 0.0, 0.3333, 0.4589], ["Si", 0.1667, 0.6667, 0.419], ["Si", 0.3333, 0.0, 0.419], ["Si", 0.1667, 0.1667, 0.419], ["Si", 0.3333, 0.5, 0.419], ["Si", 0.5, 0.8333, 0.419], ["Si", 0.5, 0.3333, 0.419], ["Si", 0.6667, 0.6667, 0.419], ["Si", 0.8333, 0.0, 0.419], ["Si", 0.6667, 0.1667, 0.419], ["Si", 0.8333, 0.5, 0.419], ["Si", 0.0, 0.8333, 0.419], ["Si", 0.0, 0.3333, 0.419], ["C", 1.0, 0.5, 0.4059], ["C", 0.1667, 0.8333, 0.4059], ["C", 0.0, 0.0, 0.4059], ["C", 0.1667, 0.3333, 0.4059], ["C", 0.3333, 0.6667, 0.4059], ["C", 0.3333, 0.1667, 0.4059], ["C", 0.5, 0.5, 0.4059], ["C", 0.6667, 0.8333, 0.4059], ["C", 0.5, 1.0, 0.4059], ["C", 0.6667, 0.3333, 0.4059], ["C", 0.8333, 0.6667, 0.4059], ["C", 0.8333, 0.1667, 0.4059], ["Si", 1.0, 0.5, 0.3659], ["Si", 0.1667, 0.8333, 0.3659], ["Si", 0.0, 0.0, 0.3659], ["Si", 0.1667, 0.3333, 0.3659], ["Si", 0.3333, 0.6667, 0.3659], ["Si", 0.3333, 0.1667, 0.3659], ["Si", 0.5, 0.5, 0.3659], ["Si", 0.6667, 0.8333, 0.3659], ["Si", 0.5, 1.0, 0.3659], ["Si", 0.6667, 0.3333, 0.3659], ["Si", 0.8333, 0.6667, 0.3659], ["Si", 0.8333, 0.1667, 0.3659], ["C", 0.1667, 0.6667, 0.3526], ["C", 0.3333, 0.0, 0.3526], ["C", 0.1667, 0.1667, 0.3526], ["C", 0.3333, 0.5, 0.3526], ["C", 0.5, 0.8333, 0.3526], ["C", 0.5, 0.3333, 0.3526], ["C", 0.6667, 0.6667, 0.3526], ["C", 0.8333, 0.0, 0.3526], ["C", 0.6667, 0.1667, 0.3526], ["C", 0.8333, 0.5, 0.3526], ["C", 0.0, 0.8333, 0.3526], ["C", 0.0, 0.3333, 0.3526], ["H", 0.1667, 0.6667, 0.33], ["H", 0.3333, 0.0, 0.33], ["H", 0.1667, 0.1667, 0.33], ["H", 0.3333, 0.5, 0.33], ["H", 0.5, 0.8333, 0.33], ["H", 0.5, 0.3333, 0.33], ["H", 0.6667, 0.6667, 0.33], ["H", 0.8333, 0.0, 0.33], ["H", 0.6667, 0.1667, 0.33], ["H", 0.8333, 0.5, 0.33], ["H", 0.0, 0.8333, 0.33], ["H", 0.0, 0.3333, 0.33], ["Si", 0.0003, 0.4977, 0.0003], ["Si", 0.1612, 0.8304, 0.0001], ["Si", 0.9943, 0.9981, 0.0014], ["Si", 0.1687, 0.3296, 0.0001], ["Si", 0.3326, 0.6669, 0.998], ["Si", 0.3288, 0.1677, 0.0004], ["Si", 0.5048, 0.4986, 0.0001], ["Si", 0.6716, 0.8361, 0.0003], ["Si", 0.5017, 0.003, 0.9984], ["Si", 0.6645, 0.3364, 0.0009], ["Si", 0.8394, 0.6689, 0.0004], ["Si", 0.8331, 0.1673, 0.0009], ["C", 0.1672, 0.6662, 0.0128], ["C", 0.3321, 0.9995, 0.0113], ["C", 0.1627, 0.1631, 0.0141], ["C", 0.336, 0.5011, 0.0117], ["C", 0.5009, 0.8341, 0.0114], ["C", 0.4972, 0.3311, 0.0144], ["C", 0.6697, 0.6673, 0.0127], ["C", 0.8319, 0.0021, 0.0147], ["C", 0.6663, 0.1691, 0.0128], ["C", 0.8347, 0.5003, 0.0133], ["C", 0.0, 0.8351, 0.0144], ["C", 0.0028, 0.3329, 0.013], ["Si", 0.1669, 0.6665, 0.0528], ["Si", 0.333, 0.9999, 0.0524], ["Si", 0.1656, 0.1657, 0.0535], ["Si", 0.3339, 0.5004, 0.0524], ["Si", 0.5001, 0.8335, 0.0523], ["Si", 0.4992, 0.3326, 0.0535], ["Si", 0.6673, 0.6667, 0.0529], ["Si", 0.833, 0.0005, 0.0537], ["Si", 0.6663, 0.1669, 0.0529], ["Si", 0.8336, 0.5002, 0.0531], ["Si", 1.0, 0.8336, 0.0536], ["Si", 0.0008, 0.3332, 0.053], ["C", 0.1667, 0.5, 0.0663], ["C", 0.3333, 0.8333, 0.0663], ["C", 0.1667, 1.0, 0.0663], ["C", 0.3333, 0.3333, 0.0663], ["C", 0.5, 0.6667, 0.0663], ["C", 0.5, 0.1667, 0.0663], ["C", 0.6667, 0.5, 0.0663], ["C", 0.8333, 0.8333, 0.0663], ["C", 0.6667, 1.0, 0.0663], ["C", 0.8333, 0.3333, 0.0663], ["C", 0.0, 0.6667, 0.0663], ["C", 0.0, 0.1667, 0.0663], ["Si", 0.1667, 0.5, 0.1063], ["Si", 0.3333, 0.8333, 0.1063], ["Si", 0.1667, 1.0, 0.1063], ["Si", 0.3333, 0.3333, 0.1063], ["Si", 0.5, 0.6667, 0.1063], ["Si", 0.5, 0.1667, 0.1063], ["Si", 0.6667, 0.5, 0.1063], ["Si", 0.8333, 0.8333, 0.1063], ["Si", 0.6667, 1.0, 0.1063], ["Si", 0.8333, 0.3333, 0.1063], ["Si", 0.0, 0.6667, 0.1063], ["Si", 0.0, 0.1667, 0.1063], ["C", 0.1667, 0.6667, 0.1196], ["C", 0.3333, 0.0, 0.1196], ["C", 0.1667, 0.1667, 0.1196], ["C", 0.3333, 0.5, 0.1196], ["C", 0.5, 0.8333, 0.1196], ["C", 0.5, 0.3333, 0.1196], ["C", 0.6667, 0.6667, 0.1196], ["C", 0.8333, 0.0, 0.1196], ["C", 0.6667, 0.1667, 0.1196], ["C", 0.8333, 0.5, 0.1196], ["C", 0.0, 0.8333, 0.1196], ["C", 0.0, 0.3333, 0.1196], ["Si", 0.1667, 0.6667, 0.1595], ["Si", 0.3333, 0.0, 0.1595], ["Si", 0.1667, 0.1667, 0.1595], ["Si", 0.3333, 0.5, 0.1595], ["Si", 0.5, 0.8333, 0.1595], ["Si", 0.5, 0.3333, 0.1595], ["Si", 0.6667, 0.6667, 0.1595], ["Si", 0.8333, 0.0, 0.1595], ["Si", 0.6667, 0.1667, 0.1595], ["Si", 0.8333, 0.5, 0.1595], ["Si", 0.0, 0.8333, 0.1595], ["Si", 0.0, 0.3333, 0.1595], ["C", 1.0, 0.5, 0.1726], ["C", 0.1667, 0.8333, 0.1726], ["C", 0.0, 0.0, 0.1726], ["C", 0.1667, 0.3333, 0.1726], ["C", 0.3333, 0.6667, 0.1726], ["C", 0.3333, 0.1667, 0.1726], ["C", 0.5, 0.5, 0.1726], ["C", 0.6667, 0.8333, 0.1726], ["C", 0.5, 1.0, 0.1726], ["C", 0.6667, 0.3333, 0.1726], ["C", 0.8333, 0.6667, 0.1726], ["C", 0.8333, 0.1667, 0.1726], ["Si", 1.0, 0.5, 0.2126], ["Si", 0.1667, 0.8333, 0.2126], ["Si", 0.0, 0.0, 0.2126], ["Si", 0.1667, 0.3333, 0.2126], ["Si", 0.3333, 0.6667, 0.2126], ["Si", 0.3333, 0.1667, 0.2126], ["Si", 0.5, 0.5, 0.2126], ["Si", 0.6667, 0.8333, 0.2126], ["Si", 0.5, 1.0, 0.2126], ["Si", 0.6667, 0.3333, 0.2126], ["Si", 0.8333, 0.6667, 0.2126], ["Si", 0.8333, 0.1667, 0.2126], ["C", 0.1667, 0.6667, 0.2259], ["C", 0.3333, 0.0, 0.2259], ["C", 0.1667, 0.1667, 0.2259], ["C", 0.3333, 0.5, 0.2259], ["C", 0.5, 0.8333, 0.2259], ["C", 0.5, 0.3333, 0.2259], ["C", 0.6667, 0.6667, 0.2259], ["C", 0.8333, 0.0, 0.2259], ["C", 0.6667, 0.1667, 0.2259], ["C", 0.8333, 0.5, 0.2259], ["C", 0.0, 0.8333, 0.2259], ["C", 0.0, 0.3333, 0.2259], ["H", 0.1667, 0.6667, 0.2485], ["H", 0.3333, 0.0, 0.2485], ["H", 0.1667, 0.1667, 0.2485], ["H", 0.3333, 0.5, 0.2485], ["H", 0.5, 0.8333, 0.2485], ["H", 0.5, 0.3333, 0.2485], ["H", 0.6667, 0.6667, 0.2485], ["H", 0.8333, 0.0, 0.2485], ["H", 0.6667, 0.1667, 0.2485], ["H", 0.8333, 0.5, 0.2485], ["H", 0.0, 0.8333, 0.2485], ["H", 0.0, 0.3333, 0.2485], ["O", 0.5871, 0.9753, 0.8448], ["O", 0.1805, 0.3144, 0.9656], ["O", 0.8919, 0.1632, 0.7462], ["O", 0.2934, 0.2958, 0.9241], ["O", 0.0797, 0.5589, 0.7287], ["O", 0.1229, 0.1073, 0.6485], ["O", 0.1838, 0.9461, 0.8396], ["B", 0.938, 0.5321, 0.7317], ["B", 0.2228, 0.7907, 0.7758], ["O", 0.4795, 0.4258, 0.6925], ["B", 0.574, 0.4018, 0.9524], ["O", 0.8425, 0.916, 0.9241], ["B", 0.0272, 0.4452, 0.9411], ["O", 0.3956, 0.6142, 0.8136], ["O", 0.2616, 0.5783, 0.6974], ["O", 0.8141, 0.132, 0.6133], ["B", 0.0579, 0.8976, 0.8542], ["O", 0.3205, 0.1097, 0.7348], ["O", 0.4575, 0.7211, 0.7688], ["B", 0.7835, 0.7967, 0.7657], ["B", 0.3156, 0.509, 0.8327], ["B", 0.994, 0.763, 0.7549], ["B", 0.0446, 0.5538, 0.6397], ["B", 0.6872, 0.3546, 0.72], ["O", 0.6789, 0.8711, 0.613], ["O", 0.8317, 0.1618, 0.9667], ["O", 0.1726, 0.4638, 0.8382], ["P", 0.2583, 0.9439, 0.7307], ["O", 0.3026, 0.2029, 0.8402], ["O", 0.12, 0.1493, 0.7358], ["O", 0.4803, 0.5383, 0.6141], ["O", 0.9885, 0.6331, 0.6512], ["O", 0.9884, 0.8515, 0.65], ["O", 0.1926, 0.8459, 0.611], ["B", 0.635, 0.1495, 0.6881], ["B", 0.3772, 0.6923, 0.7928], ["B", 0.8105, 0.2091, 0.9412], ["B", 0.4905, 0.4004, 0.7203], ["B", 0.999, 0.7411, 0.9519], ["O", 0.5461, 0.3689, 0.9248], ["O", 0.0855, 0.7553, 0.7765], ["O", 0.0969, 0.8634, 0.7297], ["P", 0.8413, 0.3398, 0.8082], ["O", 0.785, 0.4087, 0.7898], ["O", 0.7599, 0.8978, 0.8756], ["B", 0.7154, 0.0713, 0.8329], ["B", 0.0275, 0.9783, 0.6367], ["O", 0.4232, 0.3173, 0.8822], ["B", 0.3875, 0.9544, 0.6766], ["O", 0.8667, 0.681, 0.9657], ["O", 0.0077, 0.735, 0.9234], ["O", 0.1661, 0.3029, 0.6146], ["O", 0.9641, 0.9427, 0.8466], ["B", 0.3842, 0.8796, 0.9019], ["B", 0.4072, 0.6024, 0.6269], ["B", 0.1957, 0.2471, 0.6386], ["O", 0.9513, 0.0998, 0.6972], ["O", 0.44, 0.0094, 0.916], ["O", 0.5233, 0.4834, 0.9659], ["O", 0.6783, 0.9092, 0.7013], ["P", 0.0058, 0.1934, 0.7261], ["O", 0.3166, 0.1875, 0.966], ["O", 0.968, 0.9843, 0.9668], ["O", 0.6309, 0.318, 0.6129], ["B", 0.8529, 0.9636, 0.8532], ["O", 0.1388, 0.527, 0.654], ["B", 0.9506, 0.7506, 0.8989], ["O", 0.4548, 0.9719, 0.6129], ["O", 0.8042, 0.7052, 0.8964], ["O", 0.6006, 0.2287, 0.7048], ["B", 0.5967, 0.7525, 0.7673], ["O", 0.7246, 0.1807, 0.8159], ["B", 0.9439, 0.7186, 0.638], ["O", 0.2998, 0.8843, 0.6544], ["B", 0.542, 0.052, 0.9367], ["B", 0.7651, 0.0009, 0.6266], ["B", 0.2658, 0.5748, 0.6688], ["O", 0.5296, 0.0424, 0.6719], ["O", 0.8076, 0.9979, 0.654], ["O", 0.5801, 0.716, 0.9103], ["O", 0.9939, 0.4895, 0.9661], ["O", 0.9767, 0.981, 0.6103], ["O", 0.6816, 0.1365, 0.9277], ["B", 0.8359, 0.9165, 0.9531], ["B", 0.2662, 0.2052, 0.7359], ["O", 0.3823, 0.4513, 0.8478], ["P", 0.7311, 0.7994, 0.902], ["O", 0.3814, 0.8793, 0.8732], ["O", 0.155, 0.5281, 0.9284], ["O", 0.2993, 0.3397, 0.657], ["O", 0.9941, 0.3496, 0.7997], ["B", 0.1418, 0.4961, 0.7139], ["O", 0.9214, 0.8336, 0.7656], ["O", 0.3676, 0.1884, 0.6122], ["O", 0.5042, 0.0115, 0.9643], ["O", 0.6145, 0.4166, 0.7315], ["O", 0.8569, 0.6729, 0.6142], ["O", 0.3182, 0.8913, 0.7549], ["O", 0.8306, 0.4027, 0.7209], ["O", 0.9052, 0.6279, 0.7419], ["O", 0.773, 0.1705, 0.6848], ["B", 0.5001, 0.2699, 0.6261], ["O", 0.3407, 0.6602, 0.6109], ["O", 0.9232, 0.417, 0.8375], ["O", 0.7132, 0.8468, 0.7843], ["O", 0.3277, 0.9289, 0.7034], ["O", 0.3296, 0.6705, 0.9637], ["O", 0.4371, 0.0799, 0.8422], ["O", 0.3951, 0.6131, 0.6553], ["B", 0.3212, 0.9026, 0.626], ["O", 0.042, 0.8117, 0.877], ["B", 0.2629, 0.2658, 0.9519], ["B", 0.4246, 0.3557, 0.6679], ["B", 0.4205, 0.3298, 0.9103], ["P", 0.79, 0.031, 0.6857], ["O", 0.1297, 0.8106, 0.9659], ["B", 0.3075, 0.077, 0.8411], ["B", 0.045, 0.4169, 0.8261], ["O", 0.9231, 0.3235, 0.9281], ["O", 0.8363, 0.0614, 0.8375], ["O", 0.3635, 0.347, 0.7361], ["O", 0.004, 0.4965, 0.6131], ["O", 0.3357, 0.7557, 0.9166], ["O", 0.704, 0.8501, 0.9662], ["O", 0.6623, 0.701, 0.7491], ["B", 0.4662, 0.979, 0.8533], ["B", 0.2752, 0.6544, 0.9366], ["O", 0.5032, 0.3056, 0.6536], ["B", 0.3674, 0.3239, 0.8568], ["O", 0.6527, 0.3499, 0.9665], ["O", 0.0992, 0.3498, 0.7142], ["O", 0.2774, 0.7361, 0.7953]]}, "definitions": "The barrier for holes is the channel's valence edge less the insulator's, and that for electrons is the insulator's conduction edge less the channel's. By our own rule, the glass's valence edge passes over one filled level for every 20 anions, which in oxides usually puts it 0.2 to 0.7 eV under the highest, and with nitrogen can put it further. Its conduction edge passes over up to as many empty levels that are spread over fewer than ten atoms.", "run_times": ["r²SCAN and HSE06 on the channel's crystal (8 atoms): 8 s on 16 vCPUs (Intel Xeon).", "melt, quench and vibrations of the glass with PET-MAD, 6 runs (130 atoms): 2,866 to 3,003 s each on 4 vCPUs (AMD EPYC).", "r²SCAN relaxation of the glass in the DFT code, with no result: 2,467 s on 16 vCPUs (Intel Xeon).", "r²SCAN relaxation of the glass in the DFT code, 5 runs (130 atoms): 525 to 730 s each on 16 vCPUs (AMD EPYC, Intel Xeon).", "levels of the glass in the DFT code, once with HSE06 and twice with dielectric-dependent PBE0, 5 runs (130 atoms): 299 to 601 s each on 16 vCPUs (AMD EPYC, Intel Xeon).", "melt and quench of the insulator on the channel with PET-MAD, 10 runs (300 atoms): 768 to 2,213 s each on 16 vCPUs (AMD EPYC, Intel Xeon).", "r²SCAN relaxation of the stack in the DFT code, 10 runs (396 atoms): 282 to 508 s each on 16 vCPUs (AMD EPYC, Intel Xeon)."]}